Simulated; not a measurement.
{"formula": "PdSe2Cl6", "space_group": "C2/c", "property": "band gap", "method": {"name": "HSE06, without phonons or spin–orbit coupling, but for the values that name the coupling", "program": "dft", "known_error": ""}, "notes": ["If this gap lies between the filled and the empty d levels of Pd, excitations within that shell can absorb light far below it.", "HSE06's band edges were sought on its k-mesh, at points where the ground state's bands lie at or near their edges, and where its own levels pointed to a narrower gap. So a place that symmetry doesn't fix is usually taken from those bands, and is only rough.", "Coordinates of k are in the reciprocal axes of the conventional cell."], "structure": {"cell": {"a": 16.461, "b": 8.273, "c": 7.043, "beta": 99.9}, "sites": [["Pd", "4e", 0, 0.1726, 0.25], ["Se", "8f", 0.1063, 0.1763, 0.0535], ["Cl", "8f", 0.0812, 0.1717, 0.5533], ["Cl", "8f", 0.1075, 0.4397, 0.0195], ["Cl", "8f", 0.2234, 0.1458, 0.2434]], "relaxed_in": "r²SCAN+rVV10", "starting_structure": "a measured one from the Crystallography Open Database"}, "values": {"band_gap_eV": 2.59, "gap_type": "indirect", "valence_top_at": "zone-boundary point k = (0.5, 0.5, 0)", "conduction_bottom_at": "near k = (0.66, 0.07, −0.49)", "least_direct_gap_eV": 2.79, "least_direct_gap_at": "near k = (0.54, 0.4, −0.52)", "band_gap_with_spin_orbit_eV": 2.57}, "ground_state": {"method": "r²SCAN+rVV10", "program": "dft", "energy_above_hull_meV_per_atom": 11, "band_gap_eV": 1.74, "magnetic_order": "none"}, "notes_on_the_results": {"notes": ["The gap with spin–orbit coupling is HSE06's, less the 0.02 eV that the coupling takes from the gap in r²SCAN on this structure."]}, "run_times": {"this_property": ["HSE06 single point with band energies (18 atoms, 30 k-points, bands at 8 k-points): 38 s on 32 vCPUs (AMD EPYC).", "r²SCAN single point (18 atoms, 24 k-points): 12 s on 4 vCPUs (AMD EPYC).", "r²SCAN single point (18 atoms, 90 k-points): 10 s on 16 vCPUs (AMD EPYC).", "r²SCAN single point with band energies, 3 runs (18 atoms, 24 k-points): from 13 s (bands at 66 k-points) to 14 s (bands at 60 k-points) on 16 vCPUs (AMD EPYC), summing to 40 s.", "r²SCAN+SOC single point with band energies (18 atoms, 24 k-points, with a search for the band edges over many further k-points): 25 s on 16 vCPUs (AMD EPYC).", "Together these used 41 vCPU-minutes.", "Of these, the runs added for a study of the band edges with spin–orbit coupling (methods run: r²SCAN, r²SCAN+SOC) used 21 vCPU-minutes.", "A calculation may also rest on runs that weren't added for it."]}}